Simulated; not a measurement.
{"formula": "Zn(N3)2", "space_group": "C2", "property": "phonon spectrum", "method": {"name": "harmonic phonons by finite displacements in r²SCAN", "program": "The DFT code for the forces and phonopy 4.13 for the interpolation, with our own scripts for the force constants and sums", "known_error": "In our tests of r²SCAN on insulators without moments, the highest optical frequency at Γ, without any longitudinal shift, was typically 1.3% from the measured one (91 crystals) and the entropy at 298 K 1.2% (62), with nine in ten within about 6 and 4%, but one soft polar mode was 30% too low."}, "notes": ["The force constants are from frozen waves at 6 distinct wavevectors, on a superlattice that is at least 11 Å across.", "The LO–TO splitting is from Born charges and ε∞ found by perturbation theory with r²SCAN.", "The optical frequencies at Γ are without the shift of the longitudinal modes.", "The sums over the modes are given whether or not the crystal survives to each temperature, and leave out anharmonicity and thermal expansion.", "An instability between the calculated wavevectors could be missed, as could a weak one to a uniform strain.", "The Debye temperature is that of a Debye spectrum with the same mean frequency, and can lie far from the usual one, which rests on the sound waves.", "Wavevectors q are in the reciprocal axes of the conventional cell.", "The remaining notes are on the crystal's structure and ground state.", "r²SCAN makes azides too stable beside N₂. So an azide can seem stable though the real one would release energy by giving off N₂.", "The gap in r²SCAN is typically 20 to 30% too narrow, by our tests."], "caution": "Some of these results are doubtful; see the notes after them.", "values": {"has_imaginary_modes": null, "highest_frequency_cm-1": 2291, "optical_frequencies_at_gamma_cm-1": [54, 71, 86, 98, 105, 119, 131, 135, 150, 163, 166, 180, 184, 188, 225, 231, 254, 279, 291, 371, 422, 423, 459, 598, 598, 599, 616, 639, 707, 713, 721, 1309, 1326, 1333, 1452, 2179, 2208, 2223, 2230], "highest_longitudinal_frequency_at_gamma_cm-1": 2290, "frequencies_at_zone_boundary_cm-1": {"q = (0, 0, 1/2)": [14, 33, 46, 65, 80, 82, 90, 95, 108, 120, 133, 151, 159, 173, 179, 190, 195, 225, 229, 265, 273, 314, 388, 411, 428, 461, 598, 599, 599, 616, 639, 707, 712, 722, 1309, 1331, 1336, 1452, 2186, 2209, 2229, 2291], "q = (1, 0, 1/2)": [29, 46, 56, 72, 83, 87, 103, 104, 118, 127, 128, 136, 155, 174, 177, 190, 210, 216, 239, 262, 278, 289, 374, 418, 445, 452, 597, 598, 600, 616, 639, 709, 712, 722, 1309, 1330, 1332, 1452, 2208, 2208, 2210, 2226], "q = (1/2, 1/2, 0)": [39, 50, 64, 67, 82, 86, 97, 100, 114, 129, 130, 140, 154, 161, 178, 184, 200, 221, 250, 268, 273, 303, 376, 420, 429, 458, 597, 599, 600, 616, 640, 709, 712, 721, 1312, 1329, 1331, 1452, 2193, 2207, 2222, 2234], "q = (1, 0, 0)": [43, 56, 69, 78, 83, 86, 95, 110, 111, 113, 137, 143, 152, 153, 176, 203, 211, 214, 242, 242, 291, 303, 382, 421, 438, 450, 597, 599, 600, 616, 639, 710, 712, 720, 1309, 1326, 1334, 1452, 2190, 2210, 2212, 2247], "q = (1/2, 1/2, 1/2)": [44, 51, 63, 68, 72, 84, 89, 107, 119, 130, 136, 137, 144, 161, 186, 190, 196, 219, 258, 266, 279, 289, 379, 412, 438, 459, 597, 599, 600, 616, 640, 710, 711, 722, 1311, 1330, 1332, 1452, 2190, 2201, 2209, 2254]}, "dispersion_cm-1": {"(ζ, 0, 0)": {"ζ = 0": [0, 0, 0, 56, 76, 86, 103, 105, 122, 131, 141, 150, 163, 166, 181, 184, 197, 225, 233, 254, 281, 291, 386, 423, 430, 459, 598, 599, 599, 616, 639, 710, 713, 721, 1309, 1327, 1333, 1452, 2180, 2208, 2230, 2250], "ζ = 1/2*": [32, 40, 51, 67, 80, 85, 98, 108, 119, 123, 138, 145, 155, 161, 177, 196, 201, 220, 236, 250, 286, 297, 384, 422, 433, 456, 597, 599, 599, 616, 639, 710, 712, 721, 1309, 1326, 1334, 1452, 2184, 2209, 2223, 2248], "ζ = 1": [43, 56, 69, 78, 83, 86, 95, 110, 111, 113, 137, 143, 152, 153, 176, 203, 211, 214, 242, 242, 291, 303, 382, 421, 438, 450, 597, 599, 600, 616, 639, 710, 712, 720, 1309, 1326, 1334, 1452, 2190, 2210, 2212, 2247]}, "(0, ζ, 0)": {"ζ = 0": [0, 0, 0, 54, 71, 87, 98, 105, 119, 131, 135, 150, 166, 173, 180, 185, 188, 231, 232, 254, 279, 304, 371, 422, 433, 459, 598, 598, 600, 616, 641, 707, 716, 721, 1316, 1326, 1333, 1452, 2179, 2223, 2228, 2239], "ζ = 1/2*": [32, 49, 63, 70, 73, 86, 96, 101, 112, 128, 134, 139, 155, 158, 182, 190, 195, 220, 249, 268, 275, 303, 376, 420, 430, 457, 597, 599, 599, 616, 640, 709, 713, 721, 1313, 1329, 1331, 1452, 2198, 2201, 2223, 2234], "ζ = 1": [43, 56, 69, 78, 83, 86, 95, 110, 111, 113, 137, 143, 152, 153, 176, 203, 211, 214, 242, 242, 291, 303, 382, 421, 438, 450, 597, 599, 600, 616, 639, 710, 712, 720, 1309, 1326, 1334, 1452, 2190, 2210, 2212, 2247]}, "(0, 0, ζ)": {"ζ = 0": [0, 0, 0, 55, 73, 86, 99, 105, 120, 131, 135, 150, 163, 168, 181, 184, 195, 225, 232, 254, 291, 297, 387, 423, 424, 461, 598, 599, 599, 616, 639, 707, 713, 722, 1309, 1333, 1335, 1452, 2189, 2208, 2230, 2290], "ζ = 1/4*": [8, 22, 44, 56, 67, 84, 99, 100, 112, 130, 135, 149, 161, 171, 179, 186, 195, 224, 231, 258, 282, 308, 387, 416, 427, 461, 598, 599, 599, 616, 639, 707, 712, 722, 1309, 1332, 1336, 1452, 2187, 2209, 2230, 2291], "ζ = 1/2": [14, 33, 46, 65, 80, 82, 90, 95, 108, 120, 133, 151, 159, 173, 179, 190, 195, 225, 229, 265, 273, 314, 388, 411, 428, 461, 598, 599, 599, 616, 639, 707, 712, 722, 1309, 1331, 1336, 1452, 2186, 2209, 2229, 2291]}}, "density_of_states": {"bin_width_cm-1": 200, "percent_of_modes": [39, 15, 14, 12, 0, 0, 7, 2, 0, 0, 2, 7]}, "mean_frequency_cm-1": 582, "mean_frequency_by_element_cm-1": {"Zn": 171, "N": 650}, "debye_temperature_of_the_mean_frequency_K": 1116, "widest_gap_cm-1": 726, "branch_groups": [{"branches": 22, "range_cm-1": [0, 314], "kinetic_energy_percent": {"N": 75, "Zn": 25}}, {"branches": 1, "range_cm-1": [371, 392], "kinetic_energy_percent": {"N": 84, "Zn": 16}}, {"branches": 3, "range_cm-1": [411, 461], "kinetic_energy_percent": {"N": 91}}, {"branches": 3, "range_cm-1": [597, 600], "kinetic_energy_percent": {"N": 100}}, {"branches": 1, "range_cm-1": [615, 616], "kinetic_energy_percent": {"N": 100}}, {"branches": 1, "range_cm-1": [639, 641], "kinetic_energy_percent": {"N": 100}}, {"branches": 3, "range_cm-1": [707, 723], "kinetic_energy_percent": {"N": 99}}, {"branches": 1, "range_cm-1": [1309, 1316], "kinetic_energy_percent": {"N": 100}}, {"branches": 2, "range_cm-1": [1326, 1336], "kinetic_energy_percent": {"N": 100}}, {"branches": 1, "range_cm-1": [1452, 1453], "kinetic_energy_percent": {"N": 100}}, {"branches": 4, "range_cm-1": [2179, 2291], "kinetic_energy_percent": {"N": 100}}], "zero_point_energy_meV_per_atom": 108.2, "vibrational_free_energy_meV_per_atom": {"50 K": 108, "100 K": 105, "200 K": 92, "298 K": 73, "600 K": -17, "1000 K": -186}, "vibrational_entropy_J_per_K_mol_atoms": {"50 K": 3.0, "100 K": 7.9, "200 K": 15.8, "298 K": 21.9, "600 K": 34.8, "1000 K": 45.8}, "isochoric_heat_capacity_J_per_K_mol_atoms": {"50 K": 4.8, "100 K": 9.2, "200 K": 13.9, "298 K": 16.5, "600 K": 20.4, "1000 K": 22.6}, "isochoric_specific_heat_at_298_K_J_per_g_K": 0.772, "mean_on_site_force_constant_N_per_m": {"Zn": 165, "N": 722}, "rms_displacement_along_one_axis_at_298_K_Å": null, "rms_displacement_along_one_axis_at_0_K_Å": null, "rms_displacement_by_axis_at_298_K_Å": null}, "structure": {"cell": {"a": 10.97, "b": 5.635, "c": 7.185, "beta": 117.37}, "sites": [["Zn", "4c", 0.1412, 0, 0.931], ["N", "2a", 0, 0.4399, 0], ["N", "2a", 0, 0.641, 0], ["N", "2a", 0, 0.8579, 0], ["N", "2b", 0, 0.1806, 0.5], ["N", "4c", 0.0848, 0.1899, 0.6738], ["N", "4c", 0.1555, 0.6727, 0.4965], ["N", "4c", 0.1875, 0.6871, 0.6706], ["N", "4c", 0.2191, 0.7072, 0.856]], "relaxed_in": "r²SCAN", "starting_structure": "a calculated one from the Materials Cloud three-dimensional crystals database, as copied in the data set Massive Atomic Diversity"}, "ground_state": {"method": "r²SCAN", "program": "dft", "energy_above_hull_meV_per_atom": 415, "magnetic_order": "none"}, "notes_on_the_results": {"notes": ["No mode is imaginary at the wavevectors that were calculated. Between them the interpolation dips to 18i cm⁻¹ in a few modes, which is probably its own error. Calculated directly at q = (1/8, 1/8, 0), where it gave 14i, the lowest mode is 15 cm⁻¹.", "The mode of 14 cm⁻¹ at q = (0, 0, 1/2) is within the calculation's noise of zero, and so might be imaginary.", "The zone's boundary is listed only where a wave doubles the cell. The softest mode there has 56% of its kinetic energy on Zn and 44% on N, and moves the atoms mostly along a. N moves furthest.", "The displacements are unsettled and may be far off, and the sums at 50 to 200 K are less sure than the rest, since they rest on the longest waves, which the interpolation makes too soft.", "The dispersion's lines are in the reciprocal axes of the conventional cell, and run from Γ up to the wave that doubles the primitive cell. A point with * is interpolated, which is least sure for the lowest branches, and can make a real mode imaginary. At ζ = 0 the longitudinal modes have their shift for that direction. Here the interpolation may well make the lowest modes too soft."]}, "run_times": {"this_property": ["r²SCAN single point, 47 runs (14 atoms, 4×4×4 k-mesh): 12 to 16 s each on 4 vCPUs (AMD EPYC), summing to 11 min.", "r²SCAN single point, 194 runs: from 6 s (28 atoms, 32 k-points) to 66 s (112 atoms, 16 k-points) on 16 vCPUs (AMD EPYC), summing to 65 min.", "r²SCAN DFPT permittivity and Born charges with their ground state (14 atoms, 48 k-points, further k-points of its own for the field's response): 14 s on 4 vCPUs (AMD EPYC 9R45).", "phonopy, phonon spectrum and thermal properties from given force constants (14 atoms): 7 s on 4 vCPUs (AMD EPYC).", "phonopy, phonon density of states from given force constants (14 atoms): 4 s on 4 vCPUs (AMD EPYC).", "phonopy, phonon dispersion from given force constants (14 atoms): 2 s on 4 vCPUs (AMD EPYC).", "Together these used 18 vCPU-hours."]}}